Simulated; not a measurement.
{"formula": "Sr3Ga4O9", "space_group": "P-1", "property": "point defect", "of": {"defect": "interstitial O"}, "method": {"name": "HSE06 supercell at one k-point, with the atoms relaxed from where r²SCAN left them after a search in PBEsol, and corrected for its size", "program": "VASP 6.6.1, with our DFT code for the band gap and the permittivities, and pydefect 0.10.1 for the correction", "known_error": "This sort of defect wasn't checked systematically, but donors' levels deeper than 0.1 eV were 0.3 eV from measured ones on average, and anion vacancies' 0.5 eV; those tests had no relaxation in the hybrid."}, "notes": ["Charges from +2 to −2 were calculated, in a supercell of 96 atoms whose images lie 11.8 Å apart. There, at one mean-value k-point, away from Γ, VASP relaxed 86 defect structures with PBEsol, and then, with r²SCAN, the best at each charge that the defect held. A relaxation stops, often at its first step in the second functional, once it is predicted to gain under 4 meV more in the first or 8 meV in the second, and that gain is counted. One that runs out of steps may have up to 50 meV left. The size correction (after Kumagai and Oba) uses a static permittivity of 8.3 to 10.1 by axis.", "Only its likeliest places were calculated, so a lower one may have been missed.", "The remaining notes are on the crystal's structure and ground state.", "The gap in r²SCAN is typically 20 to 30% too narrow, by our tests."], "caution": "Some of these results are doubtful; see the notes after them.", "structure": {"cell": {"a": 6.752, "b": 8.037, "c": 9.721, "alpha": 85.1, "beta": 72.56, "gamma": 74.36}, "sites": [["Sr", "2i", 0.0587, 0.0521, 0.1889], ["Sr", "2i", 0.1855, 0.5684, 0.177], ["Sr", "2i", 0.3132, 0.2148, 0.4605], ["Ga", "2i", 0.2511, 0.7496, 0.4434], ["Ga", "2i", 0.3355, 0.5515, 0.7336], ["Ga", "2i", 0.3906, 0.1709, 0.8006], ["Ga", "2i", 0.4388, 0.8055, 0.919], ["O", "2i", 0.0195, 0.8168, 0.3761], ["O", "2i", 0.206, 0.3734, 0.7632], ["O", "2i", 0.2171, 0.7409, 0.6383], ["O", "2i", 0.2425, 0.0155, 0.8984], ["O", "2i", 0.292, 0.2423, 0.2027], ["O", "2i", 0.3016, 0.6359, 0.9123], ["O", "2i", 0.377, 0.5223, 0.371], ["O", "2i", 0.4104, 0.801, 0.1143], ["O", "2i", 0.4368, 0.8973, 0.3849]], "relaxed_in": "r²SCAN", "starting_structure": "a calculated one from the Materials Project"}, "values": {"stable_charges": null, "transition_levels": null}, "ground_state": {"method": "r²SCAN", "program": "our DFT code", "energy_above_hull_meV_per_atom": 0, "magnetic_order": "none"}, "notes_on_the_results": {"notes": ["VASP then relaxed the perfect cell and five of the defect's structures in HSE06, on the same lattice. The perfect cell's atoms moved by up to 0.03 Å, which gained 0.06 eV, and the defect's structures were given the same moves beforehand. The valence-band top is the perfect cell's highest level, moved by r²SCAN's step from its k-point to the true top. The gap of 4.69 eV is HSE06's by our DFT code on r²SCAN's structure, plus the 0.05 eV by which relaxing widened it at the cell's k-point.", "With r²SCAN, VASP also ran the states that are stable or nearly so in a larger supercell, of 256 atoms whose images lie 15.7 Å apart, but not every run there finished and came to rest. So they all keep the first cell's energies.", "Its levels in HSE06 aren't settled, since not every run finished soundly.", "Counting from the valence-band top, the study from r²SCAN's energies, in HSE06's gap of 4.64 eV on r²SCAN's structure, has (+1/0) at 1.14 eV; (0/−2) at 2.62 eV.", "These further numbers aren't settled. By HSE06's own states, at +1, 0, −1 and −2, (+1/0) lies 1.22 eV above the valence-band top, and (0/−2) lies 1.88 eV below the conduction-band bottom."]}, "run_times": {"this_property": ["Our DFT code, r²SCAN single point (32 atoms, 24 k-points): 13 s on 4 vCPUs (Intel Xeon 6975P-C).", "Our DFT code, HSE06 single point with band energies (32 atoms, 12 k-points, bands at 7 k-points): 5.2 min on 16 vCPUs (AMD EPYC).", "Our DFT code, r²SCAN single point with band energies (32 atoms, 60 k-points, bands at 4 k-points): 36 s on 4 vCPUs (AMD EPYC 9R45).", "Our DFT code, r²SCAN DFPT Γ-point phonons, permittivity and Born charges with their ground state (32 atoms, 24 k-points, further k-points of its own for the field's response): 2.4 min on 16 vCPUs (AMD EPYC).", "pydefect, finite-size charge corrections, 67 runs: 1 to 3 s each on 4 vCPUs (AMD EPYC), summing to 2.8 min.", "Its runs, timed or not, include those on the perfect crystal, and the semilocal search for the defect's structures."]}}